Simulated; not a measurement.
{"formula": "K2EuP2S7", "space_group": "C2", "property": "Mössbauer parameters", "of": {"nucleus": "151Eu"}, "method": {"name": "r²SCAN+rVV10", "program": "dft", "known_error": "In our tests its isomer shifts missed 26 measured ones by 1.3 mm/s on average, of a range of 14."}, "notes": ["The parameters are for atoms at rest. Velocities are for the γ ray of 21.54 keV. The coupling is eQVzz, for the ground level's tabulated quadrupole moment Q of +903 mb (Stone, IAEA, INDC(NDS)-0833, 2021).", "The isomer shift is against EuF₃, from the density at the nucleus by a straight line that is fitted to the measured shifts of 26 sites. It spreads the shifts of Eu(II) about half as widely again as they are measured. For Eu(III) it has held only in oxides and a fluoride. Beside Cl and Br, r²SCAN left that ion partly divalent, and its shift 4 mm/s too low. We haven't compared this nucleus's calculated couplings with measured ones.", "Spin–orbit coupling is left out, which can move the gradients at and beside Eu. In our tests it moved some heavy elements' by next to nothing, and Bi's in Bi₂Se₃ by over half.", "The gradients are those of the magnetic state, whose order, uneven filling of the orbitals or slight distortion can give a site a gradient or an asymmetry that the structure's symmetry forbids.", "In a metal, Eu that is really trivalent or of intermediate valence can come out too nearly divalent, with a shift that is several mm/s too low.", "The remaining notes are on the crystal's structure and ground state.", "r²SCAN can make the volume of a compound of divalent Eu 5% too small."], "caution": "The crystal's structure or ground state is in some doubt; see the notes after the results.", "structure": {"cell": {"a": 22.533, "b": 6.652, "c": 8.557, "beta": 77.36}, "sites": [["K", "4c", 0.0296, 0.0137, 0.2256], ["K", "4c", 0.1961, 0, 0.641], ["Eu", "4c", 0.1553, 0.5012, 0.0532], ["P", "4c", 0.0309, 0.5143, 0.8797], ["P", "4c", 0.2001, 0.0406, 0.2329], ["S", "4c", 0.0222, 0.5119, 0.2794], ["S", "4c", 0.0817, 0.263, 0.8821], ["S", "4c", 0.0821, 0.7641, 0.8855], ["S", "4c", 0.15, 0.7902, 0.3085], ["S", "4c", 0.1539, 0.2795, 0.3475], ["S", "4c", 0.2169, 0.5129, 0.713], ["S", "4c", 0.2131, 0.0923, 0.9911]], "relaxed_in": "r²SCAN+rVV10", "starting_structure": "a guess, made by putting other elements into another crystal's structure, and relaxing or resizing it with learned potentials"}, "values": {"sites": {"Eu": {"isomer_shift_mm_per_s": -4.9, "quadrupole_coupling_mm_per_s": null}}}, "ground_state": {"method": "r²SCAN+rVV10", "program": "dft", "energy_above_hull_meV_per_atom": 13, "magnetic_order": "ferromagnetic", "kind_of_order_is_decided_in_this_method": false}, "notes_on_the_results": {"notes": ["At Eu the calculation gives a quadrupole coupling eQVzz of −8.81 mm/s, from Vzz = −7.01 at 33° to its shortest bond (to S) and η = 0.89, with Vzz in 10²¹ V/m².", "No quadrupole coupling is given as a value, since the f shell isn't half full, and this calculation can't be relied on for which of its orbitals are filled.", "No hyperfine field is given, since in our tests at Eu and Gd its contact part was 3 to 8 times the whole measured field.", "The remaining notes are on the crystal's structure and ground state.", "The crystal's relaxation moved far from the starting structure.", "The magnetic order is undecided, since the lowest states are too close to rank with confidence.", "The ground state's Fermi level lies about 0.3 eV below a gap of about 2.5 eV, with 2 holes between them for every 24 atoms. r²SCAN puts europium's filled 4f states too high, which often closes a gap, and then makes its magnetic order unreliable. In that functional the crystal's electrons nearly fill whole bands, so the real one may well be a semiconductor.", "r²SCAN+rVV10 can choose the wrong magnetic order in a metal."]}, "run_times": {"this_property": ["r²SCAN+rVV10 single point with electric field gradients, 2 runs (24 atoms, spin-polarised): 6.3 min (162 k-points) and 9.8 min (360 k-points) on 16 vCPUs (Intel Xeon)."]}}